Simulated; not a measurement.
{"formula": "Mn3Te4", "space_group": "C2/m", "property": "relaxed structure and formation energy", "method": {"name": "r²SCAN", "program": "dft", "known_error": "On magnetic metals in our tests, it missed measured formation enthalpies by 0.08 eV per atom and volumes by 2% on average. Its competing phases and elements may have used any of our builds. Put on one zero, their energies agreed within 0.13 meV per atom in nine of ten, but about one magnetic run in fifty ended in another state."}, "notes": ["A learned potential took the relaxation's first steps, and DFT finished it. No distortion of lower symmetry was looked for, except any that an order of spins or orbitals brings, so the crystal may be unstable against one.", "The values with spin–orbit coupling rest on a further run, with no atom moved and the spins started along c. All the others leave it out.", "The hull is built from a list of measured and predicted phases of these elements, in the same method. Most of those were relaxed by a learned potential and then loosely by DFT, which in a few left the potential's cell as it was.", "In our tests the cohesive energies of 22 transition metals missed by 0.4 eV per atom on average, and a compound carries its elements' errors in proportion.", "The states at the Fermi level are averaged over about 0.1 eV.", "A label such as Mn1 counts that element's sites, in the structure's order.", "r²SCAN can give a metal moments that are too large, or that the real one lacks, and can choose the wrong order.", "r²SCAN's large moments on Mn made several metals' volumes over 5% too large in our tests."], "caution": "Some of these results are doubtful; see the notes after them.", "values": {"formation_energy_eV_per_atom": -0.474, "energy_above_hull_meV_per_atom": 46, "cohesive_energy_eV_per_atom": 3.16, "band_gap_eV": 0.0, "states_at_fermi_level_per_eV_per_atom": 0.4, "unenhanced_sommerfeld_coefficient_mJ_per_K2_per_mol_of_atoms": 0.94, "density_g_per_cm3": 6.09, "volume_Å3_per_atom": 26.29, "magnetic_order": "ferromagnetic", "kind_of_order_is_decided_in_this_method": false, "net_moment_μB_per_formula_unit": 13.0, "formation_energy_with_spin_orbit_eV_per_atom": -0.47, "band_gap_with_spin_orbit_eV": 0.0, "states_at_fermi_level_with_spin_orbit_per_eV_per_atom": 0.4, "dimensions_of_bonding": 3, "is_polar": false, "nearest_neighbours_Å": {"Mn–Te": 2.79}, "neighbours": {"Mn1": "6 Te (2 at 2.80 and 4 at 2.88 Å) [MnTe₆ octahedron]", "Mn2": "6 Te at 2.79 to 2.92 Å [MnTe₆ octahedron, angles 82 to 96°]", "Te1": "4 Mn (2 at 2.79, 1 at 2.80 and 1 at 2.83 Å)", "Te2": "5 Mn (1 at 2.84, 2 at 2.88 and 2 at 2.92 Å)"}, "shortest_distances_of_other_pairs_Å": {"Mn–Mn": 3.35}, "lowest_mixture_of_other_formulas": [{"formula": "MnTe", "space_group": "P4/nmm", "share_of_atoms": 0.857, "formation_energy_eV_per_atom": -0.607, "structure_is_from": "our own calculations"}, {"formula": "Te", "share_of_atoms": 0.143}], "energy_above_that_mixture_meV_per_atom": 46}, "structure": {"cell": {"a": 14.723, "b": 4.103, "c": 7.055, "beta": 120.27}, "sites": [["Mn", "2a", 0, 0, 0], ["Mn", "4i", 0.2626, 0, 0.2422], ["Te", "4i", 0.1168, 0, 0.7866], ["Te", "4i", 0.365, 0, 0.7072]], "relaxed_in": "r²SCAN", "before_relaxation": {"source": "a calculated one from the Open Quantum Materials Database", "space_group": "C2/m", "cell": {"a": 13.536, "b": 4.017, "c": 6.956, "beta": 120.02}, "sites": [["Mn", "2a", 0, 0, 0], ["Mn", "4i", 0.2453, 0, 0.2207], ["Te", "4i", 0.1159, 0, 0.7715], ["Te", "4i", 0.372, 0, 0.7003]]}}, "notes_on_the_results": {"notes": ["Through its 6 Te, Mn1 shares faces with 2 Mn, edges with 2 Mn, and corners with 12 Mn (Mn–Te–Mn 127 to 132°). Through its 6 Te, Mn2 shares a face with 1 Mn, edges with 6 Mn, and corners with 6 Mn (Mn–Te–Mn 127 to 132°).", "The formation energy is relative to antiferromagnetic δ-Mn (lower in r²SCAN than its usual form) and trigonal Te.", "The MnTe in the mixture lies 49 meV per atom below its usual form, which is in space group P6_3/mmc (COD 1537607).", "Another structure of this formula, one built by analogy with a form of Cr₃Te₄, in space group P-3m1, lies 28 meV per atom above the crystal.", "The relaxed crystal is itself among the listed phases, one built by analogy.", "The magnetic order is undecided, since the lowest states are too close to rank with confidence."]}, "run_times": {"relaxation_and_ground_state": ["The learned potential PET-OMat, first guess at the structure, which DFT may not use (7 atoms): 9 s on 4 vCPUs (AMD EPYC).", "r²SCAN single point, 2 runs (7 atoms, spin-polarised): 12 s (48 k-points) and 15 s (60 k-points) on 4 vCPUs (AMD EPYC).", "r²SCAN single point, 26 runs (spin-polarised): from 8 s (7 atoms, 240 k-points, light settings) to 29 s (28 atoms, 96 k-points, light settings) on 16 vCPUs (AMD EPYC), summing to 5.7 min.", "r²SCAN relaxation, 6 runs (spin-polarised): from 9 s (7 atoms, 225 k-points, 3 steps) to 25 s (14 atoms, 135 k-points, 6 steps) on 16 vCPUs (AMD EPYC), summing to 1.9 min.", "r²SCAN single point with band energies, 2 runs (7 atoms, 480 k-points, spin-polarised): 17 s (bands at 10 k-points) and 30 s (bands at 314 k-points) on 16 vCPUs (AMD EPYC).", "r²SCAN single point with density of states (7 atoms, 108 k-points, 864-point k-mesh for the density of states, spin-polarised): 15 s on 16 vCPUs (AMD EPYC).", "r²SCAN+SOC single point with density of states (7 atoms, 108 k-points, 864-point k-mesh for the density of states): 41 s on 16 vCPUs (AMD EPYC).", "Together these used 2.5 vCPU-hours."]}}